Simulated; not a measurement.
{"material": "amorphous La₀.₆Al₀.₄O₁.₅ on SiGe", "family": "amorphous insulators on silicon, germanium and other cubic channels", "design": {"channel": "SiGe", "host": "La", "guest": "Al", "share": 0.4, "nitrogen": 0}, "what": "one cell of amorphous La₀.₆Al₀.₄O₁.₅", "formula": "Al16La24O60", "method": "Quenched from the melt with the learned potential PET-MAD, which also gave the vibrations, and relaxed with its cell in r²SCAN (our DFT code). The gap with vibrations is from one snapshot, so its difference from the gap at rest is noisy. A gap is at Γ. It passes over one filled level for every 20 anions, and up to as many empty ones that are spread over fewer than ten atoms. The optical permittivity is from r²SCAN in VASP.", "check_against_measurements": {"summary": "This method failed its check, against internal photoemission from one group on 12 channels and photoemission from seven groups on silicon. Between channels, a change in the insulator's conduction edge over the channel's valence edge was 0.68 eV off (root mean square), where 0.5 was allowed and predicting no change gives 0.70. A change of insulator was 0.69 eV off for electrons, against 0.64, and 0.87 for holes, against 0.92. Without silica, both were about twice as far off as predicting no change. Against internal photoemission, the conduction edges of insulators other than silica lay 0.5 eV too low on silicon, on average, and 0.5 eV too high on germanium. Barriers for holes were 0.7 eV too high on average, and Al₂O₃'s and HfO₂'s on silicon 0.9 to 2.3 eV too high. Nine of the alloy channels weren't compared, SiGe among them. The channel's gap, which the barrier for electrons subtracts, is unchecked, as are the density, the permittivity and the bonds.", "properties": {}}, "caveats": ["By our own rule, a cell is partly crystallised if its cations' strongest Bragg peak is over half a perfect crystal's. Glassy ones have 0.15 to 0.4 of it, and some lie between.", "The hybrid's gaps of these glasses can miss those of real films by about 2 eV either way. Silica's is 9.9 eV against a measured 8.9 (Afanas'ev and Stesmans, 2000)."], "quench_ps": 14.4, "partly_crystallised": false, "density_g_cm3": 5.1, "optical_permittivity_zz": 3.566, "gap_ev": {"r2scan": 4.304, "hse06": 5.32, "dielectric_dependent_pbe0": 6.327, "dielectric_dependent_pbe0_with_vibrations": 6.048}, "cations": {"Al": {"anions_around": 4.062, "median_bond_angstrom": 1.763}, "La": {"anions_around": 6.833, "median_bond_angstrom": 2.481}}, "largest_force_left_ev_angstrom": 0.035, "structure_from_learned_potential": {"lattice_angstrom": [[11.5, 0.0, 0.0], [0.0, 11.5, 0.0], [0.0, 0.0, 11.5]], "sites_fractional": [["O", 0.4873, 0.3236, 0.5875], ["La", 0.4812, 0.202, 0.4149], ["O", 0.4614, 0.7438, 0.8501], ["O", 0.829, 0.3296, 0.7414], ["La", 0.587, 0.5559, 0.8303], ["La", 0.1558, 0.7368, 0.1239], ["O", 0.8929, 0.57, 0.7032], ["La", 0.2678, 0.9718, 0.4949], ["O", 0.7718, 0.1537, 0.1791], ["O", 0.9889, 0.4031, 0.9163], ["Al", 0.8154, 0.4508, 0.6475], ["O", 0.415, 0.9461, 0.0027], ["La", 0.9225, 0.1199, 0.5887], ["O", 0.1986, 0.0614, 0.92], ["O", 0.5071, 0.494, 0.0653], ["Al", 0.8433, 0.379, 0.8878], ["Al", 0.8468, 0.1633, 0.0443], ["La", 0.5269, 0.0317, 0.1581], ["O", 0.7728, 0.2749, 0.9742], ["Al", 0.6462, 0.0015, 0.6651], ["O", 0.414, 0.8347, 0.5099], ["O", 0.4146, 0.0187, 0.3305], ["La", 0.1413, 0.0719, 0.12], ["Al", 0.0183, 0.9177, 0.3763], ["O", 0.7602, 0.0801, 0.7322], ["O", 0.6452, 0.8727, 0.2098], ["O", 0.0473, 0.887, 0.0448], ["O", 0.2159, 0.3457, 0.9413], ["O", 0.0791, 0.3664, 0.3894], ["La", 0.6774, 0.3689, 0.1487], ["La", 0.8576, 0.914, 0.1594], ["O", 0.6438, 0.0719, 0.3668], ["Al", 0.1154, 0.6868, 0.3926], ["O", 0.2422, 0.1891, 0.4496], ["O", 0.4008, 0.5063, 0.7658], ["O", 0.5436, 0.1008, 0.6143], ["O", 0.8636, 0.4362, 0.4989], ["O", 0.872, 0.207, 0.407], ["O", 0.2044, 0.2611, 0.1951], ["La", 0.8679, 0.6235, 0.3103], ["La", 0.0929, 0.2248, 0.8403], ["Al", 0.6031, 0.8038, 0.8238], ["Al", 0.9263, 0.3489, 0.382], ["O", 0.893, 0.4048, 0.2415], ["O", 0.894, 0.8345, 0.3467], ["O", 0.9962, 0.6653, 0.4859], ["La", 0.8816, 0.6656, 0.9218], ["O", 0.2545, 0.1471, 0.6889], ["La", 0.1109, 0.8933, 0.8322], ["La", 0.3517, 0.7162, 0.6566], ["O", 0.6588, 0.3088, 0.3516], ["O", 0.8382, 0.7136, 0.1232], ["O", 0.7091, 0.6809, 0.45], ["O", 0.0429, 0.9788, 0.5136], ["O", 0.7178, 0.9174, 0.5639], ["O", 0.1501, 0.8323, 0.3594], ["O", 0.2481, 0.3896, 0.6162], ["La", 0.2123, 0.5444, 0.8842], ["Al", 0.8501, 0.9978, 0.832], ["O", 0.0548, 0.2641, 0.6266], ["O", 0.3343, 0.3873, 0.3638], ["O", 0.2255, 0.6083, 0.4573], ["Al", 0.3992, 0.5739, 0.1467], ["O", 0.649, 0.7111, 0.7119], ["O", 0.5074, 0.2296, 0.1746], ["La", 0.5884, 0.8728, 0.4152], ["O", 0.2661, 0.5181, 0.1027], ["Al", 0.3459, 0.5339, 0.402], ["La", 0.0636, 0.4126, 0.1156], ["O", 0.0157, 0.0142, 0.2585], ["La", 0.3794, 0.3194, 0.0459], ["O", 0.4787, 0.2283, 0.8806], ["O", 0.0714, 0.6192, 0.2621], ["O", 0.7578, 0.5001, 0.9307], ["La", 0.0743, 0.5055, 0.5876], ["O", 0.984, 0.0579, 0.7841], ["O", 0.2675, 0.8986, 0.6985], ["Al", 0.3846, 0.8002, 0.9714], ["O", 0.41, 0.7199, 0.0989], ["La", 0.3834, 0.054, 0.8117], ["O", 0.6638, 0.4632, 0.6548], ["O", 0.4372, 0.5899, 0.2938], ["O", 0.6765, 0.74, 0.9412], ["O", 0.9977, 0.1916, 0.0479], ["O", 0.8817, 0.8476, 0.8025], ["La", 0.6282, 0.6921, 0.1299], ["Al", 0.7439, 0.1778, 0.3292], ["La", 0.6181, 0.5017, 0.4467], ["Al", 0.2104, 0.3007, 0.3441], ["O", 0.0575, 0.6094, 0.007], ["Al", 0.2032, 0.2457, 0.5887], ["O", 0.2419, 0.7606, 0.9345], ["O", 0.1661, 0.6368, 0.7153], ["O", 0.8189, 0.0278, 0.978], ["O", 0.6863, 0.5406, 0.2493], ["La", 0.8296, 0.7505, 0.6014], ["Al", 0.3924, 0.4321, 0.6315], ["O", 0.5782, 0.9456, 0.7884], ["La", 0.6139, 0.2564, 0.7332], ["O", 0.4307, 0.5458, 0.5318]]}, "structure_after_r2scan": {"lattice_angstrom": [[11.705, -0.045, 0.486], [-0.045, 11.884, -0.359], [0.486, -0.359, 11.092]], "sites_fractional": [["O", 0.4786, 0.3267, 0.5763], ["La", 0.462, 0.2322, 0.3775], ["O", 0.4816, 0.774, 0.8178], ["O", 0.8278, 0.3195, 0.736], ["La", 0.5792, 0.5459, 0.8461], ["La", 0.1551, 0.7349, 0.104], ["O", 0.9062, 0.5514, 0.7175], ["La", 0.2579, 0.9747, 0.5035], ["O", 0.7549, 0.1458, 0.2051], ["O", 0.9833, 0.3875, 0.9223], ["Al", 0.8168, 0.4449, 0.6591], ["O", 0.4218, 0.95, 0.9987], ["La", 0.9224, 0.1202, 0.5887], ["O", 0.1889, 0.0615, 0.9215], ["O", 0.5003, 0.4811, 0.0462], ["Al", 0.8406, 0.3636, 0.8904], ["Al", 0.8411, 0.1587, 0.0665], ["La", 0.555, 0.0387, 0.1227], ["O", 0.7819, 0.2646, 0.9903], ["Al", 0.6642, 0.9849, 0.6962], ["O", 0.4075, 0.8481, 0.4995], ["O", 0.4499, 0.0439, 0.3209], ["La", 0.132, 0.075, 0.1311], ["Al", 0.0227, 0.9064, 0.3804], ["O", 0.764, 0.0876, 0.7346], ["O", 0.645, 0.8978, 0.2274], ["O", 0.0491, 0.8888, 0.0553], ["O", 0.2131, 0.3334, 0.9263], ["O", 0.0754, 0.3748, 0.3832], ["La", 0.6653, 0.3803, 0.1383], ["La", 0.8585, 0.9135, 0.1742], ["O", 0.6407, 0.1358, 0.4578], ["Al", 0.1205, 0.6825, 0.3788], ["O", 0.2408, 0.2047, 0.4309], ["O", 0.3973, 0.5167, 0.7642], ["O", 0.5346, 0.0403, 0.6663], ["O", 0.8628, 0.4471, 0.5026], ["O", 0.8671, 0.2267, 0.416], ["O", 0.2047, 0.2662, 0.1807], ["La", 0.8689, 0.6241, 0.2966], ["La", 0.0788, 0.2089, 0.849], ["Al", 0.6301, 0.7857, 0.8375], ["Al", 0.9249, 0.3585, 0.3815], ["O", 0.8958, 0.4102, 0.2412], ["O", 0.9018, 0.825, 0.3536], ["O", 0.0024, 0.6645, 0.4834], ["La", 0.8665, 0.6533, 0.9178], ["O", 0.271, 0.1375, 0.658], ["La", 0.0938, 0.8894, 0.8379], ["La", 0.3457, 0.7259, 0.6548], ["O", 0.653, 0.3296, 0.3449], ["O", 0.8226, 0.7231, 0.1297], ["O", 0.7323, 0.663, 0.46], ["O", 0.044, 0.9652, 0.5254], ["O", 0.7239, 0.9087, 0.5702], ["O", 0.1501, 0.8235, 0.3406], ["O", 0.2437, 0.3901, 0.6254], ["La", 0.1988, 0.5217, 0.8611], ["Al", 0.8315, 0.984, 0.8438], ["O", 0.0629, 0.2448, 0.6351], ["O", 0.3289, 0.398, 0.342], ["O", 0.2276, 0.6137, 0.4433], ["Al", 0.3927, 0.5768, 0.1152], ["O", 0.6947, 0.6846, 0.7349], ["O", 0.5062, 0.2322, 0.1562], ["La", 0.5762, 0.9415, 0.4383], ["O", 0.2634, 0.5235, 0.0709], ["Al", 0.35, 0.5408, 0.3855], ["La", 0.0659, 0.4139, 0.115], ["O", 0.0102, 0.0149, 0.2833], ["La", 0.3717, 0.3169, 0.0293], ["O", 0.4756, 0.2236, 0.8583], ["O", 0.0774, 0.6096, 0.2462], ["O", 0.7491, 0.4797, 0.9358], ["La", 0.0732, 0.513, 0.5778], ["O", 0.969, 0.0472, 0.7937], ["O", 0.2531, 0.9025, 0.6927], ["Al", 0.3936, 0.8075, 0.9538], ["O", 0.4145, 0.7141, 0.0669], ["La", 0.3702, 0.051, 0.8067], ["O", 0.665, 0.4473, 0.6674], ["O", 0.4257, 0.6015, 0.2652], ["O", 0.651, 0.7145, 0.967], ["O", 0.9897, 0.182, 0.0671], ["O", 0.8902, 0.8373, 0.8184], ["La", 0.6085, 0.7076, 0.1711], ["Al", 0.735, 0.2047, 0.3555], ["La", 0.6325, 0.504, 0.4651], ["Al", 0.2068, 0.3113, 0.3345], ["O", 0.0496, 0.6168, 0.9865], ["Al", 0.2094, 0.2463, 0.5874], ["O", 0.2548, 0.7742, 0.9136], ["O", 0.172, 0.6356, 0.7052], ["O", 0.8076, 0.0246, 0.0007], ["O", 0.679, 0.5479, 0.248], ["La", 0.8403, 0.755, 0.5974], ["Al", 0.3868, 0.4379, 0.6255], ["O", 0.6757, 0.9233, 0.834], ["La", 0.6086, 0.2385, 0.6914], ["O", 0.4267, 0.5435, 0.5186]]}, "run_times": ["r²SCAN and HSE06 on the channel's crystal in our DFT code (8 atoms): 40 s on 16 vCPUs (AMD EPYC).", "melt, quench and vibrations of the glass with PET-MAD, 6 runs (100 atoms): 806 to 864 s each on 4 vCPUs (Intel Xeon).", "r²SCAN relaxation of the glass in our DFT code, 6 runs (100 atoms): 93 to 363 s each on 16 vCPUs (AMD EPYC, Intel Xeon).", "levels of the glass in our DFT code, once with HSE06 and twice with dielectric-dependent PBE0, 6 runs (100 atoms): 216 to 385 s each on 16 vCPUs (AMD EPYC).", "melt and quench of the insulator on the channel with PET-MAD, 10 runs (224 atoms): 585 to 1,406 s each on 16 vCPUs (AMD EPYC, Intel Xeon).", "r²SCAN relaxation of the stack in our DFT code, 10 runs (224 atoms): 235 to 624 s each on 16 vCPUs (AMD EPYC, Intel Xeon)."]}